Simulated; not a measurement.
{"formula": "Zr3O3N2", "space_group": "Cm", "property": "point defect", "of": {"defect": "Nb on Zr's site", "site": ["Zr", "2a", 0.665, 0, 0.1903]}, "method": {"name": "HSE06 supercell at one k-point, with the atoms held where r²SCAN left them after a search in PBEsol, and corrected for its size", "program": "VASP 6.6.1, with our DFT code for the band gap and the permittivities, and pydefect 0.10.1 for the correction"}, "notes": ["Where Nb has a partly filled d or f shell, its levels are less sure, since its structures and spins come from semilocal functionals, and a hybrid too can misplace such a shell.", "Each charge's spin was chosen at a k-point that splits degenerate levels, and in PBEsol unless another came close there, so a higher one may be the true one. Only the nearest neighbours are listed, so longer bonds may be left out.", "The remaining notes are on the crystal's structure and ground state.", "The gap in r²SCAN is typically 20 to 30% too narrow, by our tests."], "caution": "Some of these results are doubtful; see the notes after them.", "structure": {"cell": {"a": 10.599, "b": 4.053, "c": 10.655, "beta": 90.39}, "sites": [["Zr", "2a", 0, 0, 0], ["Zr", "2a", 0.0025, 0, 0.3707], ["Zr", "2a", 0.0473, 0, 0.6823], ["Zr", "2a", 0.665, 0, 0.1903], ["Zr", "2a", 0.7147, 0, 0.4939], ["Zr", "2a", 0.7173, 0, 0.8711], ["O", "2a", 0.5504, 0, 0.0058], ["O", "2a", 0.6104, 0, 0.6866], ["O", "2a", 0.8093, 0, 0.046], ["O", "2a", 0.8124, 0, 0.3187], ["O", "2a", 0.8975, 0, 0.8155], ["O", "2a", 0.9018, 0, 0.5503], ["N", "2a", 0.0934, 0, 0.1785], ["N", "2a", 0.1531, 0, 0.8607], ["N", "2a", 0.1578, 0, 0.516], ["N", "2a", 0.5596, 0, 0.3595]], "relaxed_in": "r²SCAN", "starting_structure": "a calculated one from the Materials Project"}, "values": {"host_band_gap_eV": 3.88, "stable_charges": [1, 0, -1], "transition_levels": [{"charges": "+1/0", "above_valence_band_eV": 3.05, "below_conduction_band_eV": 0.83}, {"charges": "0/-1", "above_valence_band_eV": 3.44, "below_conduction_band_eV": 0.44}]}, "ground_state": {"method": "r²SCAN", "program": "our DFT code", "energy_above_hull_meV_per_atom": 3, "magnetic_order": "none"}, "notes_on_the_results": {"notes": ["Charges from +1 to −3 were calculated, in a supercell of 80 atoms whose images lie 10.6 Å apart. There, at one mean-value k-point, away from Γ, VASP relaxed 23 defect structures with PBEsol, and then, with r²SCAN, the best at each charge that the defect held. A relaxation stops, often at its first step in the second functional, once it is predicted to gain under 4 meV more in the first or 8 meV in the second, and that gain is counted. One that runs out of steps may have up to 50 meV left. The size correction (after Kumagai and Oba) uses a static permittivity of 13 to 25 by axis. Of three sites it is on the one that is lowest at a charge of +1, by 0.22 and 0.34 eV in PBEsol. Its other charges were started only there, and on another site its levels may differ. Of the six sites that Zr has, only three were calculated.", "VASP then ran HSE06 on six of the defect's structures and on the perfect cell, with the atoms held. Those are the states that were stable in r²SCAN or might become so, with any other spin that lay lowest in PBEsol but that neither of the two could hold, and the hybrid hasn't tested any other charge. The valence-band top is the perfect cell's highest level, moved by r²SCAN's step from its k-point to the true top, and the gap of 3.9 eV is HSE06's by our DFT code.", "As the Fermi level rises through the gap, the defect's charge goes from +1 to 0, then −1. (+1/0) lies 3.05 eV above the valence-band top and 0.83 eV below the conduction-band bottom. (0/−1) lies 3.44 eV above the valence-band top and 0.44 eV below the conduction-band bottom.", "Counting from the valence-band top, the study from r²SCAN's energies, in the same gap, has (+1/0) at 2.99 eV; (0/−1) unsettled at 3.56 eV; (−1/−3) at 3.76 eV. That study's energy at a charge of 0 isn't plain r²SCAN's, whose self-interaction tends to spread a carrier. The trapped electron's energy is taken from its orbital, as calculated in the same structure without that carrier.", "At a charge of +1, it has 3 O at 2.00 to 2.29 Å and 3 N at 2.00 to 2.07 Å, where Zr had 3 O at 2.07 to 2.30 Å and 3 N at 2.13 to 2.17 Å. At a charge of 0, with one unpaired electron and 84% of the atoms' spin on one Nb, it has 3 O at 1.99 to 2.32 Å and 3 N at 2.09 to 2.15 Å, where Zr had 3 O at 2.07 to 2.30 Å and 3 N at 2.13 to 2.17 Å. At a charge of −1, with two unpaired electrons and 84% of the atoms' spin on one Nb, it has 3 O at 2.10 to 2.38 Å and 3 N at 2.16 to 2.23 Å, where Zr had 3 O at 2.07 to 2.30 Å and 3 N at 2.13 to 2.17 Å.", "With self-interaction taken out, the study in r²SCAN traps an electron 0.89 eV from the conduction-band bottom, at a charge of 0. Methods can differ by half an eV or more on such a carrier, even on one structure.", "HSE06 often makes so wide a gap too narrow, by a few tenths of an eV or, in the widest, by over 2 eV, so levels may lie further from one edge or both than is given, and one just inside the true gap may be missed."], "on_the_method": {"known_error": "Twenty donors' levels were 0.13 eV from measured ones on average, but the eight deeper than 0.1 eV were 0.3 off and the worst 1.2."}}, "run_times": {"this_property": ["Our DFT code, r²SCAN single point (16 atoms, 48 k-points): 8 s on 4 vCPUs (AMD EPYC).", "Our DFT code, HSE06 single point with band energies (16 atoms, 24 k-points, bands at 4 k-points): 72 s on 16 vCPUs (AMD EPYC).", "Our DFT code, r²SCAN single point with band energies (16 atoms, 98 k-points, bands at 4 k-points): 15 s on 4 vCPUs (AMD EPYC).", "Our DFT code, r²SCAN DFPT Γ-point phonons, permittivity and Born charges with their ground state (16 atoms, 48 k-points, further k-points of its own for the field's response): 48 s on 16 vCPUs (AMD EPYC).", "pydefect, finite-size charge corrections, 36 runs: 2 to 6 s each on 4 vCPUs, summing to 2.0 min.", "Its runs, timed or not, include those on the perfect crystal, and the semilocal search for the defect's structures."]}}